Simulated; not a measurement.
{"formula": "C8H8N18O8", "space_group": "P-1", "property": "effective masses", "method": {"name": "r²SCAN+rVV10 without spin–orbit coupling or phonons, as the bare bands' conductivity masses, averaged over each edge's carriers at 300 K", "program": "The DFT code and BoltzTraP2 26.3.1"}, "notes": ["A carrier's mass is the harmonic mean over directions.", "The distance to the next band is the least at one k-point, among the states within 0.1 eV of the edge.", "A density-of-states mass gives the effective density of states at 300 K, and can lie under the conductivity mass where a band isn't parabolic.", "Values are capped at 50 mₑ. A heavier mass is only rough, and the interpolation's noise can make it far too light.", "Coordinates of k are in the reciprocal axes of the conventional cell."], "caution": "The crystal's structure or ground state is in some doubt; see the notes after the results.", "values": {"electron_mass_mₑ": "over 50", "electron_masses_by_direction_mₑ": {"at 15° from [10−1]": 29, "at 12° from [101]": "over 50", "at 13° from the normal to the ac plane": "over 50"}, "electron_density_of_states_mass_mₑ": 20, "effective_density_of_conduction_states_at_300_K_per_cm3": 2.2e+21, "conduction_bottom_at": "near k = (0.33, 0.24, 0.17)", "distance_to_the_next_conduction_band_eV": 0.02, "hole_mass_mₑ": 5.9, "hole_masses_by_direction_mₑ": {"at 12° from b": 3.0, "at 3° from a": 5.6, "normal to the ab plane": "over 50"}, "hole_density_of_states_mass_mₑ": 7.3, "effective_density_of_valence_states_at_300_K_per_cm3": 5e+20, "valence_top_at": "zone-boundary point k = (0, 0, 0.5)", "distance_to_the_next_valence_band_eV": 0.29}, "structure": {"cell": {"a": 7.411, "b": 7.641, "c": 7.954, "alpha": 75.36, "beta": 76, "gamma": 74.8}, "sites": [["C", "2i", 0.0117, 0.4642, 0.4218], ["C", "2i", 0.1117, 0.3268, 0.2147], ["C", "2i", 0.2656, 0.9012, 0.5749], ["C", "2i", 0.3593, 0.7671, 0.3618], ["H", "2i", 0.0276, 0.0595, 0.6844], ["H", "2i", 0.2103, 0.9922, 0.8058], ["H", "2i", 0.2635, 0.4226, 0.6496], ["H", "2i", 0.4656, 0.2171, 0.3364], ["O", "2i", 0.1781, 0.1828, 0.9813], ["O", "2i", 0.2256, 0.761, 0.1346], ["O", "2i", 0.399, 0.1421, 0.1328], ["O", "2i", 0.5037, 0.5819, 0.1625], ["N", "2i", 0.0646, 0.5916, 0.8073], ["N", "2i", 0.1264, 0.5029, 0.6735], ["N", "2i", 0.1673, 0.3554, 0.3517], ["N", "2i", 0.167, 1.0058, 0.6913], ["N", "2i", 0.2068, 0.8808, 0.4352], ["N", "2i", 0.2381, 0.2092, 0.1006], ["N", "2i", 0.3639, 0.699, 0.2077], ["N", "2i", 0.4469, 0.8013, 0.5763], ["N", "2i", 0.4922, 0.2864, 0.5608]], "relaxed_in": "r²SCAN+rVV10", "starting_structure": "a measured one from the Crystallography Open Database"}, "ground_state": {"method": "r²SCAN+rVV10", "program": "dft", "energy_above_hull_meV_per_atom": 479, "magnetic_order": "none"}, "notes_on_the_results": {"notes": ["Electrons, whose edge lies at a point near k = (0.33, 0.24, 0.17): 29.0 mₑ at 15° from [10−1], 62 at 12° from [101] and 200 at 13° from the normal to the ac plane, with a harmonic mean of 54. Their density-of-states mass, with all bands and valleys, is 19.6 mₑ. At the edge's own wavevector, the next band lies 0.09 eV higher. Among the states within 0.1 eV of the edge, that vertical distance falls to about 0.02 eV.", "Holes, whose edge lies at the zone-boundary point k = (0, 0, 0.5): 3.05 mₑ at 12° from b, 5.58 at 3° from a and 220 normal to the ab plane, with a harmonic mean of 5.86. Their density-of-states mass, with all bands and valleys, is 7.34 mₑ. At the edge's own wavevector, the next band lies 0.53 eV lower. Among the states within 0.1 eV of the edge, that vertical distance falls to about 0.29 eV.", "The remaining notes are on the crystal's structure and ground state.", "In our tests on crystals of molecules, so narrow a gap in r²SCAN+rVV10 was typically 25 to 40% narrower than HSE06's, which may itself be too narrow."], "on_the_method": {"known_error": "We have no test on crystals of molecules or on bands as narrow as its electrons' and holes', whose masses depend strongly on the functional, and whose real carriers often hop as small polarons."}}, "run_times": {"this_property": ["r²SCAN+rVV10 single point with band energies, 5 runs (42 atoms, 3×3×3 k-mesh): from 5 s (bands at 1 k-point) to 58 s (bands at 320 k-points) on 16 vCPUs, summing to 2.8 min.", "BoltzTraP2, band interpolation and Boltzmann transport (42 atoms, 6 bands, 344 irreducible k-points): 4 s on 4 vCPUs (Intel Xeon).", "Together these used 45 vCPU-minutes."]}}